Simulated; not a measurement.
{"formula": "Sr3Pt7B2", "space_group": "R-3m", "property": "relaxed structure and formation energy", "method": {"name": "r²SCAN", "program": "our DFT code", "known_error": "On alloys and other crystals with few anions or none in our tests, it missed measured formation enthalpies by 0.05 eV per atom and volumes by 1.5% on average. Its competing phases and elements may have used any of our builds. Put on one zero, their energies agreed within 0.13 meV per atom in nine of ten, but about one magnetic run in fifty ended in another state."}, "notes": ["A learned potential took the relaxation's first steps, and DFT finished it. No distortion of lower symmetry was looked for, except any that an order of spins or orbitals brings, so the crystal may be unstable against one.", "The values with spin–orbit coupling rest on a further run, with no atom moved. All the others leave it out. In our tests on six compounds, our DFT code and VASP differed by 0.01 eV per atom on average in the coupling's effect on the formation energy.", "The hull is built from a list of measured and predicted phases of these elements, in the same method. Most of those were relaxed by a learned potential and then loosely by DFT, which in a few left the potential's cell as it was.", "In our tests the cohesive energies of 22 transition metals missed by 0.4 eV per atom on average, and a compound carries its elements' errors in proportion.", "The states at the Fermi level are averaged over about 0.1 eV.", "A label such as Sr1 counts that element's sites, in the structure's order.", "The formation energy is relative to fcc Sr (ferromagnetic in r²SCAN, unlike the real metal; the moments lower that metal by about 8 meV per Sr atom), fcc Pt and α-rhombohedral B.", "Our list of phases has no other structure of this formula, so none was compared."], "structure": {"cell": {"a": 5.595, "c": 23.135}, "sites": [["Sr", "3a", 0, 0, 0], ["Sr", "6c", 0, 0, 0.1441], ["Pt", "3b", 0, 0, 0.5], ["Pt", "18h", 0.1647, 0.8353, 0.3979], ["B", "6c", 0, 0, 0.3304]], "relaxed_in": "r²SCAN", "before_relaxation": {"source": "a calculated one, made by putting other elements into a structure from the Materials Project or the Crystallography Open Database and relaxing it with the learned potential PET-OMat", "space_group": "R-3m", "cell": {"a": 5.651, "c": 23.202}, "sites": [["Sr", "3a", 0, 0, 0], ["Sr", "6c", 0, 0, 0.1437], ["Pt", "3b", 0, 0, 0.5], ["Pt", "18h", 0.1645, 0.8355, 0.3978], ["B", "6c", 0, 0, 0.3301]]}}, "values": {"formation_energy_eV_per_atom": -0.859, "energy_above_hull_meV_per_atom": 0, "cohesive_energy_eV_per_atom": 5.65, "band_gap_eV": 0.0, "states_at_fermi_level_per_eV_per_atom": 0.18, "unenhanced_sommerfeld_coefficient_mJ_per_K2_per_mol_of_atoms": 0.42, "density_g_per_cm3": 13.11, "volume_Å3_per_atom": 17.42, "magnetic_order": "none", "formation_energy_with_spin_orbit_eV_per_atom": -0.825, "band_gap_with_spin_orbit_eV": 0.0, "states_at_fermi_level_with_spin_orbit_per_eV_per_atom": 0.19, "dimensions_of_bonding": 3, "is_polar": false, "nearest_neighbours_Å": {"Pt–B": 2.17, "Pt–Pt": 2.77, "Sr–Pt": 3.17}, "neighbours": {"Sr1": "12 Pt at 3.17 Å, 6 B at 3.23 Å and 2 Sr at 3.33 Å", "Sr2": "12 Pt (3 at 3.27, 3 at 3.32 and 6 at 3.35 Å) and 4 Sr (1 at 3.33 and 3 at 3.40 Å)", "Pt1": "6 Pt at 2.85 Å and 6 Sr at 3.27 Å [icosahedron]", "Pt2": "2 B at 2.17 and 2.23 Å (95° apart), 6 Pt at 2.77 to 2.99 Å and 5 Sr (2 at 3.17, 1 at 3.32 and 2 at 3.35 Å)", "B": "6 Pt (3 at 2.17 and 3 at 2.23 Å) and 3 Sr at 3.23 Å"}, "lowest_mixture_of_other_formulas": [{"formula": "SrPt2", "space_group": "Fd-3m", "share_of_atoms": 0.518, "formation_energy_eV_per_atom": -0.946, "structure_is_from": "the Materials Project"}, {"formula": "SrPt4B", "space_group": "Pnma", "share_of_atoms": 0.357, "formation_energy_eV_per_atom": -0.705, "structure_is_by_analogy": true}, {"formula": "SrB6", "space_group": "Pm-3m", "share_of_atoms": 0.125, "formation_energy_eV_per_atom": -0.527, "structure_is_from": "the Materials Project"}], "energy_above_that_mixture_meV_per_atom": -51}, "notes_on_the_results": {"notes": ["The relaxed crystal is itself among the listed phases, one from OQMD.", "No lower state came from starting with parallel spins.", "Its electrons could fill whole bands, but these overlap the next by at least 0.72 eV."]}, "run_times": {"relaxation_and_ground_state": ["The learned potential PET-MAD, first guess at the structure, which DFT may not use (12 atoms): 11 s on 4 vCPUs (AMD EPYC).", "Our DFT code, r²SCAN single point, 5 runs (12 atoms): from 9 s (196 k-points, light settings) to 20 s (196 k-points, spin-polarised, light settings) on 4 vCPUs (AMD EPYC), summing to 67 s.", "Our DFT code, r²SCAN relaxation, 2 runs (12 atoms): 8 s (196 k-points, 5 steps) and 12 s (500 k-points, 3 steps) on 16 vCPUs (AMD EPYC).", "Our DFT code, r²SCAN single point with band energies, 2 runs (12 atoms, 196 k-points): 11 s (bands at 150 k-points) and 25 s (bands at 398 k-points) on 16 vCPUs (AMD EPYC).", "Our DFT code, r²SCAN single point with band energies, 2 runs (12 atoms, 196 k-points): 13 s (bands at 30 k-points) and 13 s (bands at 15 k-points) on 4 vCPUs (AMD EPYC).", "Our DFT code, r²SCAN single point with density of states (12 atoms, 108 k-points, 864-point k-mesh for the density of states): 11 s on 16 vCPUs (AMD EPYC).", "Our DFT code, r²SCAN+SOC single point with density of states (12 atoms, 108 k-points, 864-point k-mesh for the density of states): 28 s on 16 vCPUs (AMD EPYC).", "Together these used 32 vCPU-minutes."]}}